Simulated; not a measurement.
{"formula": "Zn2BeWN4", "space_group": "Pmn2_1", "property": "relaxed structure and formation energy", "method": {"name": "r²SCAN", "program": "dft", "known_error": "On compounds other than oxides and halides in our tests, it missed measured formation enthalpies by 0.06 eV per atom and volumes by 1.6% on average. Its competing phases and elements may have used any of our builds. Put on one zero, their energies agreed within 0.13 meV per atom in nine of ten, but about one magnetic run in fifty ended in another state."}, "notes": ["A learned potential took the relaxation's first steps, and DFT finished it. No distortion of lower symmetry was looked for, except any that an order of spins or orbitals brings, so the crystal may be unstable against one.", "The values with spin–orbit coupling rest on a further run, with no atom moved. All the others leave it out.", "The hull is built from a list of measured and predicted phases of these elements, in the same method. Most of those were relaxed by a learned potential and then loosely by DFT, which in a few left the potential's cell as it was.", "In our tests the cohesive energies of 22 transition metals missed by 0.4 eV per atom on average, and a compound carries its elements' errors in proportion.", "A label such as N1 counts that element's sites, in the structure's order.", "The formation energy is relative to hcp Zn, hcp Be, bcc W and N₂ molecules.", "Our list of phases has no other structure of this formula, so none was compared.", "The gap in r²SCAN is typically 20 to 30% too narrow, by our tests."], "values": {"formation_energy_eV_per_atom": -0.582, "energy_above_hull_meV_per_atom": 23, "cohesive_energy_eV_per_atom": 4.82, "band_gap_eV": 3.09, "gap_is_direct": false, "least_direct_gap_eV": 3.16, "density_g_per_cm3": 7.18, "volume_Å3_per_atom": 10.98, "magnetic_order": "none", "formation_energy_with_spin_orbit_eV_per_atom": -0.576, "band_gap_with_spin_orbit_eV": 3.02, "least_direct_gap_with_spin_orbit_eV": 3.12, "dimensions_of_bonding": 3, "is_polar": true, "nearest_neighbours_Å": {"Be–N": 1.77, "W–N": 1.85, "Zn–N": 2.01}, "neighbours": {"Zn": "4 N at 2.01 to 2.05 Å, 4 Zn (1 at 3.10, 1 at 3.12 and 2 at 3.15 Å), 4 W at 3.12 to 3.22 Å and 4 Be (2 at 3.13, 1 at 3.16 and 1 at 3.18 Å) [ZnN₄ tetrahedron, angles 100 to 115°]", "Be": "4 N (1 at 1.77 and 3 at 1.79 Å) [BeN₄ tetrahedron, angles 107 to 115°]", "W": "4 N (1 at 1.85, 1 at 1.86 and 2 at 1.89 Å), 4 Be (2 at 3.11, 1 at 3.12 and 1 at 3.14 Å) and 8 Zn at 3.12 to 3.22 Å [WN₄ tetrahedron, angles 108 to 115°]", "N1": "1 Be at 1.79 Å, 1 W at 1.86 Å and 2 Zn at 2.05 Å", "N2": "1 Be at 1.77 Å, 1 W at 1.85 Å and 2 Zn at 2.02 Å", "N3": "1 Be at 1.79 Å, 1 W at 1.89 Å and 2 Zn at 2.01 and 2.04 Å"}, "lowest_mixture_of_other_formulas": [{"formula": "Zn3WN4", "space_group": "Pmn2_1", "share_of_atoms": 0.667, "formation_energy_eV_per_atom": -0.42, "structure_is_from": "the Materials Project"}, {"formula": "Be3WN4", "space_group": "Pmn2_1", "share_of_atoms": 0.333, "formation_energy_eV_per_atom": -0.976, "structure_is_by_analogy": true}], "energy_above_that_mixture_meV_per_atom": 23}, "structure": {"cell": {"a": 6.227, "b": 5.519, "c": 5.113}, "sites": [["Zn", "4b", 0.2491, 0.1674, 0], ["Be", "2a", 0, 0.6695, 0], ["W", "2a", 0, 0.3429, 0.5023], ["N", "2a", 0, 0.3729, 0.1408], ["N", "2a", 0, 0.648, 0.6539], ["N", "4b", 0.2435, 0.8159, 0.1016]], "relaxed_in": "r²SCAN", "before_relaxation": {"source": "a calculated one from the Alexandria database", "space_group": "Pmn2_1", "cell": {"a": 6.278, "b": 5.57, "c": 5.172}, "sites": [["Zn", "4b", 0.2489, 0.168, 0], ["Be", "2a", 0, 0.6696, 0.0009], ["W", "2a", 0, 0.3432, 0.5031], ["N", "2a", 0, 0.3761, 0.1423], ["N", "2a", 0, 0.6473, 0.6576], ["N", "4b", 0.2425, 0.8154, 0.1015]]}}, "notes_on_the_results": {"notes": ["Through its 4 N, Zn shares corners with 4 Zn (Zn–N–Zn 98 to 102°), 4 Be and 4 W. Through its 4 N, Be shares corners with 8 Zn and 4 W. Through its 4 N, W shares corners with 8 Zn and 4 Be.", "No moments survive from a start with parallel spins.", "The band gap is indirect, from a point near k = (0, 0.33, 0) to the zone-boundary point k = (0.5, 0, 0.5). The least direct gap lies at a point near k = (0, 0.4, 0). Here k is in the reciprocal axes of the conventional cell."]}, "run_times": {"relaxation_and_ground_state": ["The learned potential PET-MAD, first guess at the structure, which DFT may not use (16 atoms): 13 s on 4 vCPUs (Intel Xeon).", "r²SCAN single point, 3 runs (16 atoms): from 17 s (36 k-points) to 34 s (240 k-points) on 4 vCPUs (Intel Xeon), summing to 77 s.", "r²SCAN relaxation (16 atoms, 54 k-points, 6 steps): 25 s on 4 vCPUs (Intel Xeon).", "r²SCAN single point with band energies (16 atoms, 54 k-points, bands at 93 k-points): 7 s on 16 vCPUs (Intel Xeon).", "r²SCAN single point with band energies, 3 runs (16 atoms, 54 k-points): from 16 s (bands at 7 k-points) to 26 s (bands at 43 k-points) on 4 vCPUs (Intel Xeon), summing to 64 s.", "r²SCAN+SOC single point with band energies (16 atoms, 36 k-points, bands at 15 k-points): 12 s on 16 vCPUs (Intel Xeon).", "Together these used 17 vCPU-minutes."]}}